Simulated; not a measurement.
{"material": "amorphous Ta₀.₉Al₀.₁O₂.₄ on 4H-SiC", "family": "amorphous insulators on GaN and silicon carbide", "design": {"channel": "4H-SiC", "host": "Ta", "guest": "Al", "share": 0.1, "nitrogen": 0}, "what": "one periodic stack of amorphous Ta₀.₉Al₀.₁O₂.₄ and 4H-SiC(0001), with two interfaces", "formula": "Al3Ta25C120H24O79Si120", "method": "Quenched from the melt with the learned potential PET-MAD, and partly relaxed in r²SCAN with the channel's inner planes held. The barriers use this stack's line-up, HSE06 edges for the channel, and dielectric-dependent PBE0 edges for the vibrating glass. The channel is two mirrored halves, whose backs are capped with hydrogen and face each other across a gap.", "check_against_measurements": {"summary": "Barriers for holes were compared with 18 photoemission values from three groups, mostly of simple oxides on GaN. A change of insulator within one group's values was 0.63 eV off, against 1.03 eV for predicting no change, but among the metal oxides alone it was hardly better than predicting no change. Barriers for electrons failed the same check (1.6 eV off, no better than no change), and oxynitrides, the interface's own dipole and the other properties are unchecked.", "properties": {"barrier for holes": {"bar": "missed, with an error in a change of 0.63 eV, where 0.5 was allowed and predicting no change gives 1.03", "least_change_taken_as_resolved": "0.65 eV"}}, "failed": {"barrier for electrons": "an error in a change of 1.63 eV, against a bar of 0.50 and 1.60 for predicting no change"}}, "caveats": ["The hybrid's gaps of these glasses can miss those of real films by about 2 eV either way. Silica's is 9.9 eV against a measured 8.9 (Afanas'ev and Stesmans, 2000), and MgO's barriers on GaN are 2.3 eV for holes and 0.1 for electrons, against a measured 1.2 and 2.8 (Supardan and colleagues, 2019)."], "caution": "Some of these results are doubtful; see the notes after them.", "quench_ps": 13.8, "barriers_ev": {"electrons": 0.48, "holes": 2.127}, "r2scan_gap_at_one_k_point_ev": 2.375, "largest_force_left_ev_angstrom": 0.032, "structure_from_learned_potential": {"lattice_angstrom": [[9.228, 5.328, 0.0], [-9.228, 5.328, 0.0], [0.0, 0.0, 44.995]], "sites_fractional": [["Si", 0.9975, 0.4941, 0.6101], ["Si", 0.1653, 0.832, 0.6093], ["Si", 0.0002, 0.9945, 0.6102], ["Si", 0.1614, 0.3305, 0.6105], ["Si", 0.3309, 0.6627, 0.6074], ["Si", 0.3358, 0.1688, 0.6103], ["Si", 0.5002, 0.4984, 0.6082], ["Si", 0.6636, 0.832, 0.6098], ["Si", 0.4992, 0.9962, 0.6101], ["Si", 0.6655, 0.3311, 0.6082], ["Si", 0.8324, 0.6638, 0.6077], ["Si", 0.8346, 0.1668, 0.6099], ["C", 0.1643, 0.6642, 0.5958], ["C", 0.3338, 0.9999, 0.5966], ["C", 0.1662, 0.1647, 0.5969], ["C", 0.3312, 0.4959, 0.5956], ["C", 0.4981, 0.8312, 0.5946], ["C", 0.4996, 0.3323, 0.5942], ["C", 0.6662, 0.6667, 0.5954], ["C", 0.8332, 0.9978, 0.5967], ["C", 0.6652, 0.1631, 0.596], ["C", 0.8327, 0.4976, 0.5952], ["C", 0.9994, 0.8304, 0.5943], ["C", 0.9987, 0.3311, 0.5944], ["Si", 0.1658, 0.6661, 0.5534], ["Si", 0.3336, 0.0003, 0.5537], ["Si", 0.1664, 0.1664, 0.554], ["Si", 0.3325, 0.4988, 0.5532], ["Si", 0.4999, 0.8334, 0.553], ["Si", 0.4996, 0.3329, 0.5528], ["Si", 0.6666, 0.667, 0.5531], ["Si", 0.8335, 0.9998, 0.5539], ["Si", 0.6663, 0.1658, 0.5535], ["Si", 0.8335, 0.4995, 0.5531], ["Si", 1.0, 0.833, 0.5529], ["Si", 0.9998, 0.3329, 0.5532], ["C", 0.1667, 0.5, 0.5392], ["C", 0.3333, 0.8333, 0.5392], ["C", 0.1667, 1.0, 0.5392], ["C", 0.3333, 0.3333, 0.5392], ["C", 0.5, 0.6667, 0.5392], ["C", 0.5, 0.1667, 0.5392], ["C", 0.6667, 0.5, 0.5392], ["C", 0.8333, 0.8333, 0.5392], ["C", 0.6667, 1.0, 0.5392], ["C", 0.8333, 0.3333, 0.5392], ["C", 0.0, 0.6667, 0.5392], ["C", 0.0, 0.1667, 0.5392], ["Si", 0.1667, 0.5, 0.4971], ["Si", 0.3333, 0.8333, 0.4971], ["Si", 0.1667, 1.0, 0.4971], ["Si", 0.3333, 0.3333, 0.4971], ["Si", 0.5, 0.6667, 0.4971], ["Si", 0.5, 0.1667, 0.4971], ["Si", 0.6667, 0.5, 0.4971], ["Si", 0.8333, 0.8333, 0.4971], ["Si", 0.6667, 1.0, 0.4971], ["Si", 0.8333, 0.3333, 0.4971], ["Si", 0.0, 0.6667, 0.4971], ["Si", 0.0, 0.1667, 0.4971], ["C", 0.1667, 0.6667, 0.4831], ["C", 0.3333, 0.0, 0.4831], ["C", 0.1667, 0.1667, 0.4831], ["C", 0.3333, 0.5, 0.4831], ["C", 0.5, 0.8333, 0.4831], ["C", 0.5, 0.3333, 0.4831], ["C", 0.6667, 0.6667, 0.4831], ["C", 0.8333, 0.0, 0.4831], ["C", 0.6667, 0.1667, 0.4831], ["C", 0.8333, 0.5, 0.4831], ["C", 0.0, 0.8333, 0.4831], ["C", 0.0, 0.3333, 0.4831], ["Si", 0.1667, 0.6667, 0.4412], ["Si", 0.3333, 0.0, 0.4412], ["Si", 0.1667, 0.1667, 0.4412], ["Si", 0.3333, 0.5, 0.4412], ["Si", 0.5, 0.8333, 0.4412], ["Si", 0.5, 0.3333, 0.4412], ["Si", 0.6667, 0.6667, 0.4412], ["Si", 0.8333, 0.0, 0.4412], ["Si", 0.6667, 0.1667, 0.4412], ["Si", 0.8333, 0.5, 0.4412], ["Si", 0.0, 0.8333, 0.4412], ["Si", 0.0, 0.3333, 0.4412], ["C", 1.0, 0.5, 0.4273], ["C", 0.1667, 0.8333, 0.4273], ["C", 0.0, 0.0, 0.4273], ["C", 0.1667, 0.3333, 0.4273], ["C", 0.3333, 0.6667, 0.4273], ["C", 0.3333, 0.1667, 0.4273], ["C", 0.5, 0.5, 0.4273], ["C", 0.6667, 0.8333, 0.4273], ["C", 0.5, 1.0, 0.4273], ["C", 0.6667, 0.3333, 0.4273], ["C", 0.8333, 0.6667, 0.4273], ["C", 0.8333, 0.1667, 0.4273], ["Si", 1.0, 0.5, 0.3852], ["Si", 0.1667, 0.8333, 0.3852], ["Si", 0.0, 0.0, 0.3852], ["Si", 0.1667, 0.3333, 0.3852], ["Si", 0.3333, 0.6667, 0.3852], ["Si", 0.3333, 0.1667, 0.3852], ["Si", 0.5, 0.5, 0.3852], ["Si", 0.6667, 0.8333, 0.3852], ["Si", 0.5, 1.0, 0.3852], ["Si", 0.6667, 0.3333, 0.3852], ["Si", 0.8333, 0.6667, 0.3852], ["Si", 0.8333, 0.1667, 0.3852], ["C", 0.1667, 0.6667, 0.3712], ["C", 0.3333, 0.0, 0.3712], ["C", 0.1667, 0.1667, 0.3712], ["C", 0.3333, 0.5, 0.3712], ["C", 0.5, 0.8333, 0.3712], ["C", 0.5, 0.3333, 0.3712], ["C", 0.6667, 0.6667, 0.3712], ["C", 0.8333, 0.0, 0.3712], ["C", 0.6667, 0.1667, 0.3712], ["C", 0.8333, 0.5, 0.3712], ["C", 0.0, 0.8333, 0.3712], ["C", 0.0, 0.3333, 0.3712], ["H", 0.1667, 0.6667, 0.3474], ["H", 0.3333, 0.0, 0.3474], ["H", 0.1667, 0.1667, 0.3474], ["H", 0.3333, 0.5, 0.3474], ["H", 0.5, 0.8333, 0.3474], ["H", 0.5, 0.3333, 0.3474], ["H", 0.6667, 0.6667, 0.3474], ["H", 0.8333, 0.0, 0.3474], ["H", 0.6667, 0.1667, 0.3474], ["H", 0.8333, 0.5, 0.3474], ["H", 0.0, 0.8333, 0.3474], ["H", 0.0, 0.3333, 0.3474], ["Si", 0.0024, 0.5023, 0.9998], ["Si", 0.1656, 0.8321, 0.0001], ["Si", 0.0008, 0.0033, 0.9987], ["Si", 0.1685, 0.3323, 0.9988], ["Si", 0.3348, 0.6737, 0.0002], ["Si", 0.3368, 0.1702, 0.0003], ["Si", 0.5022, 0.5063, 0.9999], ["Si", 0.6686, 0.8407, 0.0004], ["Si", 0.5018, 0.0017, 0.0019], ["Si", 0.6664, 0.3338, 0.0008], ["Si", 0.8365, 0.6659, 0.9994], ["Si", 0.8365, 0.1669, 0.9999], ["C", 0.1666, 0.6678, 0.0146], ["C", 0.333, 0.0002, 0.0138], ["C", 0.1692, 0.1678, 0.0138], ["C", 0.3335, 0.5032, 0.0127], ["C", 0.5013, 0.8357, 0.0153], ["C", 0.5017, 0.3385, 0.0143], ["C", 0.6707, 0.6714, 0.0127], ["C", 0.8357, 0.0026, 0.0147], ["C", 0.6695, 0.1681, 0.0142], ["C", 0.8344, 0.4999, 0.014], ["C", 0.0005, 0.8347, 0.013], ["C", 0.0023, 0.3348, 0.013], ["Si", 0.1665, 0.6668, 0.0561], ["Si", 0.3327, 0.9997, 0.056], ["Si", 0.167, 0.1668, 0.0556], ["Si", 0.333, 0.5002, 0.0554], ["Si", 0.5002, 0.8337, 0.0565], ["Si", 0.5001, 0.3345, 0.056], ["Si", 0.6677, 0.6676, 0.0555], ["Si", 0.8339, 0.0005, 0.056], ["Si", 0.6676, 0.1669, 0.0561], ["Si", 0.8336, 0.5, 0.0559], ["Si", 1.0, 0.8337, 0.0555], ["Si", 0.0004, 0.3334, 0.0555], ["C", 0.1667, 0.5, 0.0698], ["C", 0.3333, 0.8333, 0.0698], ["C", 0.1667, 1.0, 0.0698], ["C", 0.3333, 0.3333, 0.0698], ["C", 0.5, 0.6667, 0.0698], ["C", 0.5, 0.1667, 0.0698], ["C", 0.6667, 0.5, 0.0698], ["C", 0.8333, 0.8333, 0.0698], ["C", 0.6667, 1.0, 0.0698], ["C", 0.8333, 0.3333, 0.0698], ["C", 0.0, 0.6667, 0.0698], ["C", 0.0, 0.1667, 0.0698], ["Si", 0.1667, 0.5, 0.1119], ["Si", 0.3333, 0.8333, 0.1119], ["Si", 0.1667, 1.0, 0.1119], ["Si", 0.3333, 0.3333, 0.1119], ["Si", 0.5, 0.6667, 0.1119], ["Si", 0.5, 0.1667, 0.1119], ["Si", 0.6667, 0.5, 0.1119], ["Si", 0.8333, 0.8333, 0.1119], ["Si", 0.6667, 1.0, 0.1119], ["Si", 0.8333, 0.3333, 0.1119], ["Si", 0.0, 0.6667, 0.1119], ["Si", 0.0, 0.1667, 0.1119], ["C", 0.1667, 0.6667, 0.1259], ["C", 0.3333, 0.0, 0.1259], ["C", 0.1667, 0.1667, 0.1259], ["C", 0.3333, 0.5, 0.1259], ["C", 0.5, 0.8333, 0.1259], ["C", 0.5, 0.3333, 0.1259], ["C", 0.6667, 0.6667, 0.1259], ["C", 0.8333, 0.0, 0.1259], ["C", 0.6667, 0.1667, 0.1259], ["C", 0.8333, 0.5, 0.1259], ["C", 0.0, 0.8333, 0.1259], ["C", 0.0, 0.3333, 0.1259], ["Si", 0.1667, 0.6667, 0.1679], ["Si", 0.3333, 0.0, 0.1679], ["Si", 0.1667, 0.1667, 0.1679], ["Si", 0.3333, 0.5, 0.1679], ["Si", 0.5, 0.8333, 0.1679], ["Si", 0.5, 0.3333, 0.1679], ["Si", 0.6667, 0.6667, 0.1679], ["Si", 0.8333, 0.0, 0.1679], ["Si", 0.6667, 0.1667, 0.1679], ["Si", 0.8333, 0.5, 0.1679], ["Si", 0.0, 0.8333, 0.1679], ["Si", 0.0, 0.3333, 0.1679], ["C", 1.0, 0.5, 0.1817], ["C", 0.1667, 0.8333, 0.1817], ["C", 0.0, 0.0, 0.1817], ["C", 0.1667, 0.3333, 0.1817], ["C", 0.3333, 0.6667, 0.1817], ["C", 0.3333, 0.1667, 0.1817], ["C", 0.5, 0.5, 0.1817], ["C", 0.6667, 0.8333, 0.1817], ["C", 0.5, 1.0, 0.1817], ["C", 0.6667, 0.3333, 0.1817], ["C", 0.8333, 0.6667, 0.1817], ["C", 0.8333, 0.1667, 0.1817], ["Si", 1.0, 0.5, 0.2238], ["Si", 0.1667, 0.8333, 0.2238], ["Si", 0.0, 0.0, 0.2238], ["Si", 0.1667, 0.3333, 0.2238], ["Si", 0.3333, 0.6667, 0.2238], ["Si", 0.3333, 0.1667, 0.2238], ["Si", 0.5, 0.5, 0.2238], ["Si", 0.6667, 0.8333, 0.2238], ["Si", 0.5, 1.0, 0.2238], ["Si", 0.6667, 0.3333, 0.2238], ["Si", 0.8333, 0.6667, 0.2238], ["Si", 0.8333, 0.1667, 0.2238], ["C", 0.1667, 0.6667, 0.2378], ["C", 0.3333, 0.0, 0.2378], ["C", 0.1667, 0.1667, 0.2378], ["C", 0.3333, 0.5, 0.2378], ["C", 0.5, 0.8333, 0.2378], ["C", 0.5, 0.3333, 0.2378], ["C", 0.6667, 0.6667, 0.2378], ["C", 0.8333, 0.0, 0.2378], ["C", 0.6667, 0.1667, 0.2378], ["C", 0.8333, 0.5, 0.2378], ["C", 0.0, 0.8333, 0.2378], ["C", 0.0, 0.3333, 0.2378], ["H", 0.1667, 0.6667, 0.2616], ["H", 0.3333, 0.0, 0.2616], ["H", 0.1667, 0.1667, 0.2616], ["H", 0.3333, 0.5, 0.2616], ["H", 0.5, 0.8333, 0.2616], ["H", 0.5, 0.3333, 0.2616], ["H", 0.6667, 0.6667, 0.2616], ["H", 0.8333, 0.0, 0.2616], ["H", 0.6667, 0.1667, 0.2616], ["H", 0.8333, 0.5, 0.2616], ["H", 0.0, 0.8333, 0.2616], ["H", 0.0, 0.3333, 0.2616], ["O", 0.8387, 0.6675, 0.645], ["Ta", 0.1642, 0.9088, 0.7792], ["Ta", 0.5061, 0.2047, 0.9353], ["O", 0.6515, 0.321, 0.9649], ["Ta", 0.8089, 0.4793, 0.8638], ["O", 0.6393, 0.8261, 0.6461], ["O", 0.5606, 0.3378, 0.7537], ["O", 0.7942, 0.4587, 0.8051], ["O", 0.0399, 0.6986, 0.6975], ["O", 0.7148, 0.7031, 0.9121], ["O", 0.0262, 0.9353, 0.8591], ["O", 0.8237, 0.0035, 0.9145], ["O", 0.5378, 0.7211, 0.6995], ["O", 0.0094, 0.3136, 0.9124], ["O", 0.33, 0.0877, 0.764], ["Ta", 0.5375, 0.5525, 0.9222], ["O", 0.8536, 0.5034, 0.906], ["Ta", 0.4725, 0.8074, 0.6684], ["O", 0.1604, 0.3169, 0.9627], ["O", 0.3366, 0.7924, 0.6996], ["O", 0.0023, 0.969, 0.6462], ["Ta", 0.8152, 0.0969, 0.7777], ["O", 0.8328, 0.3188, 0.6988], ["Ta", 0.6667, 0.5027, 0.7829], ["O", 0.4166, 0.4016, 0.7011], ["O", 0.3084, 0.8703, 0.8042], ["O", 0.6604, 0.8623, 0.9648], ["O", 0.4009, 0.5769, 0.9027], ["O", 0.8196, 0.5047, 0.751], ["Ta", 0.3655, 0.2195, 0.7337], ["O", 0.5034, 0.0062, 0.965], ["O", 0.1996, 0.6951, 0.9098], ["O", 0.126, 0.485, 0.6992], ["O", 0.4979, 0.1004, 0.8414], ["O", 0.0309, 0.2038, 0.7582], ["O", 0.9142, 0.8681, 0.7006], ["Al", 0.1527, 0.122, 0.8621], ["O", 0.7941, 0.9828, 0.745], ["O", 0.0191, 0.811, 0.8079], ["O", 0.0784, 0.0899, 0.9023], ["O", 0.36, 0.1785, 0.9645], ["Ta", 0.8969, 0.8842, 0.8937], ["Ta", 0.7104, 0.356, 0.7212], ["O", 0.9928, 0.4777, 0.6458], ["Ta", 0.3266, 0.8396, 0.9364], ["O", 0.2193, 0.4398, 0.8051], ["Ta", 0.974, 0.6363, 0.9346], ["Ta", 0.1642, 0.6576, 0.7194], ["O", 0.5068, 0.5274, 0.9634], ["O", 0.9031, 0.378, 0.8525], ["O", 0.5208, 0.3695, 0.9157], ["O", 0.5075, 0.4926, 0.6448], ["Ta", 0.1679, 0.4014, 0.7659], ["O", 0.4954, 0.9746, 0.6472], ["Ta", 0.0221, 0.1832, 0.9334], ["Al", 0.3161, 0.6592, 0.8829], ["O", 0.3217, 0.3633, 0.7523], ["Ta", 0.4645, 0.5665, 0.7258], ["O", 0.8796, 0.9954, 0.8057], ["Ta", 0.4704, 0.9283, 0.8257], ["Ta", 0.9871, 0.8034, 0.6686], ["O", 0.8449, 0.1806, 0.6458], ["Ta", 0.9813, 0.0341, 0.7245], ["O", 0.1538, 0.8321, 0.6458], ["O", 0.7674, 0.8491, 0.8614], ["O", 0.1634, 0.8177, 0.963], ["O", 0.9842, 0.1738, 0.6981], ["O", 0.0598, 0.2104, 0.8507], ["O", 0.5024, 0.3877, 0.8073], ["O", 0.8489, 0.6516, 0.9628], ["O", 0.5024, 0.2104, 0.7044], ["O", 0.1642, 0.7745, 0.753], ["O", 0.997, 0.0148, 0.9634], ["Ta", 0.8673, 0.8334, 0.826], ["O", 0.8586, 0.6638, 0.8545], ["O", 0.3603, 0.193, 0.6468], ["O", 0.6111, 0.6065, 0.7516], ["O", 0.2447, 0.103, 0.823], ["O", 0.6145, 0.3668, 0.8607], ["O", 0.9964, 0.7996, 0.9135], ["O", 0.7636, 0.2336, 0.7586], ["O", 0.1924, 0.5278, 0.8596], ["Ta", 0.9908, 0.325, 0.6728], ["O", 0.3393, 0.7051, 0.9648], ["O", 0.3161, 0.5924, 0.7442], ["O", 0.0562, 0.4938, 0.7568], ["O", 0.1892, 0.1133, 0.7142], ["O", 0.9438, 0.3041, 0.7994], ["O", 0.8365, 0.1562, 0.9629], ["O", 0.6478, 0.1578, 0.9196], ["O", 0.6311, 0.9893, 0.7996], ["O", 0.3362, 0.6638, 0.6447], ["O", 0.1443, 0.3321, 0.6465], ["Al", 0.8821, 0.4082, 0.7765], ["O", 0.6551, 0.3338, 0.6444], ["O", 0.0398, 0.9531, 0.758], ["Ta", 0.5173, 0.3504, 0.6685], ["Ta", 0.0669, 0.3723, 0.8372], ["O", 0.0055, 0.5186, 0.9635], ["O", 0.3576, 0.018, 0.9198], ["O", 0.4254, 0.8004, 0.8573], ["O", 0.4983, 0.8594, 0.9169], ["Ta", 0.4299, 0.2385, 0.8367], ["Ta", 0.6705, 0.004, 0.9355], ["O", 0.6903, 0.4771, 0.6948], ["O", 0.3345, 0.2549, 0.8695], ["O", 0.7184, 0.6776, 0.8044]]}, "structure_after_r2scan": {"lattice_angstrom": [[9.228, 5.328, 0.0], [-9.228, 5.328, 0.0], [0.0, 0.0, 44.995]], "sites_fractional": [["Si", 0.9983, 0.4952, 0.6097], ["Si", 0.1655, 0.8327, 0.609], ["Si", 0.0004, 0.9953, 0.61], ["Si", 0.1622, 0.3315, 0.6103], ["Si", 0.332, 0.6642, 0.6074], ["Si", 0.3369, 0.1702, 0.61], ["Si", 0.5012, 0.5, 0.6077], ["Si", 0.6642, 0.8329, 0.6095], ["Si", 0.4995, 0.997, 0.6098], ["Si", 0.667, 0.3327, 0.6077], ["Si", 0.8333, 0.665, 0.6076], ["Si", 0.8351, 0.1681, 0.6099], ["C", 0.1653, 0.6652, 0.5957], ["C", 0.334, 0.0008, 0.5965], ["C", 0.1669, 0.1657, 0.5969], ["C", 0.3319, 0.4972, 0.5956], ["C", 0.4986, 0.832, 0.5944], ["C", 0.5006, 0.3334, 0.594], ["C", 0.6672, 0.6678, 0.5952], ["C", 0.8338, 0.999, 0.5966], ["C", 0.6658, 0.1641, 0.5959], ["C", 0.8339, 0.499, 0.5949], ["C", 0.9998, 0.8313, 0.5941], ["C", 0.9995, 0.3319, 0.5943], ["Si", 0.166, 0.6662, 0.5534], ["Si", 0.3336, 0.0004, 0.5537], ["Si", 0.1665, 0.1664, 0.554], ["Si", 0.3326, 0.4989, 0.5532], ["Si", 0.4999, 0.8334, 0.5529], ["Si", 0.4998, 0.3331, 0.5527], ["Si", 0.6669, 0.6672, 0.5531], ["Si", 0.8336, 0.9999, 0.5539], ["Si", 0.6664, 0.1659, 0.5535], ["Si", 0.8337, 0.4997, 0.553], ["Si", 1.0, 0.833, 0.5528], ["Si", 0.9999, 0.3329, 0.5531], ["C", 0.1667, 0.5, 0.5392], ["C", 0.3333, 0.8333, 0.5392], ["C", 0.1667, 1.0, 0.5392], ["C", 0.3333, 0.3333, 0.5392], ["C", 0.5, 0.6667, 0.5392], ["C", 0.5, 0.1667, 0.5392], ["C", 0.6667, 0.5, 0.5392], ["C", 0.8333, 0.8333, 0.5392], ["C", 0.6667, 1.0, 0.5392], ["C", 0.8333, 0.3333, 0.5392], ["C", 0.0, 0.6667, 0.5392], ["C", 0.0, 0.1667, 0.5392], ["Si", 0.1667, 0.5, 0.4971], ["Si", 0.3333, 0.8333, 0.4971], ["Si", 0.1667, 1.0, 0.4971], ["Si", 0.3333, 0.3333, 0.4971], ["Si", 0.5, 0.6667, 0.4971], ["Si", 0.5, 0.1667, 0.4971], ["Si", 0.6667, 0.5, 0.4971], ["Si", 0.8333, 0.8333, 0.4971], ["Si", 0.6667, 1.0, 0.4971], ["Si", 0.8333, 0.3333, 0.4971], ["Si", 0.0, 0.6667, 0.4971], ["Si", 0.0, 0.1667, 0.4971], ["C", 0.1667, 0.6667, 0.4831], ["C", 0.3333, 0.0, 0.4831], ["C", 0.1667, 0.1667, 0.4831], ["C", 0.3333, 0.5, 0.4831], ["C", 0.5, 0.8333, 0.4831], ["C", 0.5, 0.3333, 0.4831], ["C", 0.6667, 0.6667, 0.4831], ["C", 0.8333, 0.0, 0.4831], ["C", 0.6667, 0.1667, 0.4831], ["C", 0.8333, 0.5, 0.4831], ["C", 0.0, 0.8333, 0.4831], ["C", 0.0, 0.3333, 0.4831], ["Si", 0.1667, 0.6667, 0.4412], ["Si", 0.3333, 0.0, 0.4412], ["Si", 0.1667, 0.1667, 0.4412], ["Si", 0.3333, 0.5, 0.4412], ["Si", 0.5, 0.8333, 0.4412], ["Si", 0.5, 0.3333, 0.4412], ["Si", 0.6667, 0.6667, 0.4412], ["Si", 0.8333, 0.0, 0.4412], ["Si", 0.6667, 0.1667, 0.4412], ["Si", 0.8333, 0.5, 0.4412], ["Si", 0.0, 0.8333, 0.4412], ["Si", 0.0, 0.3333, 0.4412], ["C", 1.0, 0.5, 0.4273], ["C", 0.1667, 0.8333, 0.4273], ["C", 0.0, 0.0, 0.4273], ["C", 0.1667, 0.3333, 0.4273], ["C", 0.3333, 0.6667, 0.4273], ["C", 0.3333, 0.1667, 0.4273], ["C", 0.5, 0.5, 0.4273], ["C", 0.6667, 0.8333, 0.4273], ["C", 0.5, 1.0, 0.4273], ["C", 0.6667, 0.3333, 0.4273], ["C", 0.8333, 0.6667, 0.4273], ["C", 0.8333, 0.1667, 0.4273], ["Si", 1.0, 0.5, 0.3852], ["Si", 0.1667, 0.8333, 0.3852], ["Si", 0.0, 0.0, 0.3852], ["Si", 0.1667, 0.3333, 0.3852], ["Si", 0.3333, 0.6667, 0.3852], ["Si", 0.3333, 0.1667, 0.3852], ["Si", 0.5, 0.5, 0.3852], ["Si", 0.6667, 0.8333, 0.3852], ["Si", 0.5, 1.0, 0.3852], ["Si", 0.6667, 0.3333, 0.3852], ["Si", 0.8333, 0.6667, 0.3852], ["Si", 0.8333, 0.1667, 0.3852], ["C", 0.1667, 0.6667, 0.3712], ["C", 0.3333, 0.0, 0.3712], ["C", 0.1667, 0.1667, 0.3712], ["C", 0.3333, 0.5, 0.3712], ["C", 0.5, 0.8333, 0.3712], ["C", 0.5, 0.3333, 0.3712], ["C", 0.6667, 0.6667, 0.3712], ["C", 0.8333, 0.0, 0.3712], ["C", 0.6667, 0.1667, 0.3712], ["C", 0.8333, 0.5, 0.3712], ["C", 0.0, 0.8333, 0.3712], ["C", 0.0, 0.3333, 0.3712], ["H", 0.1667, 0.6667, 0.3474], ["H", 0.3333, 0.0, 0.3474], ["H", 0.1667, 0.1667, 0.3474], ["H", 0.3333, 0.5, 0.3474], ["H", 0.5, 0.8333, 0.3474], ["H", 0.5, 0.3333, 0.3474], ["H", 0.6667, 0.6667, 0.3474], ["H", 0.8333, 0.0, 0.3474], ["H", 0.6667, 0.1667, 0.3474], ["H", 0.8333, 0.5, 0.3474], ["H", 0.0, 0.8333, 0.3474], ["H", 0.0, 0.3333, 0.3474], ["Si", 0.0007, 0.5017, 0.9995], ["Si", 0.1633, 0.8306, 0.0003], ["Si", 0.9991, 0.0016, 0.9989], ["Si", 0.1671, 0.332, 0.9995], ["Si", 0.3331, 0.6723, 0.0002], ["Si", 0.3356, 0.169, 0.0], ["Si", 0.5007, 0.5042, 0.0001], ["Si", 0.6664, 0.8382, 0.0005], ["Si", 0.4999, 0.9997, 0.0018], ["Si", 0.665, 0.3325, 0.0006], ["Si", 0.8331, 0.6644, 0.9997], ["Si", 0.8337, 0.165, 0.0001], ["C", 0.165, 0.6664, 0.0145], ["C", 0.3315, 0.999, 0.0136], ["C", 0.1682, 0.1669, 0.0137], ["C", 0.3326, 0.5023, 0.0127], ["C", 0.4998, 0.8343, 0.0151], ["C", 0.5005, 0.3369, 0.0141], ["C", 0.6686, 0.6698, 0.0129], ["C", 0.8338, 0.0009, 0.0146], ["C", 0.6674, 0.1668, 0.014], ["C", 0.8327, 0.4988, 0.0137], ["C", 0.9984, 0.833, 0.013], ["C", 0.0, 0.334, 0.0128], ["Si", 0.1662, 0.6664, 0.0561], ["Si", 0.3324, 0.9994, 0.0559], ["Si", 0.167, 0.1666, 0.0556], ["Si", 0.3329, 0.5002, 0.0555], ["Si", 0.4999, 0.8335, 0.0564], ["Si", 0.4999, 0.3342, 0.0559], ["Si", 0.6674, 0.6674, 0.0556], ["Si", 0.8334, 0.0002, 0.056], ["Si", 0.6672, 0.1665, 0.0561], ["Si", 0.8333, 0.4997, 0.0558], ["Si", 0.9996, 0.8333, 0.0555], ["Si", 0.9998, 0.3333, 0.0555], ["C", 0.1667, 0.5, 0.0698], ["C", 0.3333, 0.8333, 0.0698], ["C", 0.1667, 1.0, 0.0698], ["C", 0.3333, 0.3333, 0.0698], ["C", 0.5, 0.6667, 0.0698], ["C", 0.5, 0.1667, 0.0698], ["C", 0.6667, 0.5, 0.0698], ["C", 0.8333, 0.8333, 0.0698], ["C", 0.6667, 1.0, 0.0698], ["C", 0.8333, 0.3333, 0.0698], ["C", 0.0, 0.6667, 0.0698], ["C", 0.0, 0.1667, 0.0698], ["Si", 0.1667, 0.5, 0.1119], ["Si", 0.3333, 0.8333, 0.1119], ["Si", 0.1667, 1.0, 0.1119], ["Si", 0.3333, 0.3333, 0.1119], ["Si", 0.5, 0.6667, 0.1119], ["Si", 0.5, 0.1667, 0.1119], ["Si", 0.6667, 0.5, 0.1119], ["Si", 0.8333, 0.8333, 0.1119], ["Si", 0.6667, 1.0, 0.1119], ["Si", 0.8333, 0.3333, 0.1119], ["Si", 0.0, 0.6667, 0.1119], ["Si", 0.0, 0.1667, 0.1119], ["C", 0.1667, 0.6667, 0.1259], ["C", 0.3333, 0.0, 0.1259], ["C", 0.1667, 0.1667, 0.1259], ["C", 0.3333, 0.5, 0.1259], ["C", 0.5, 0.8333, 0.1259], ["C", 0.5, 0.3333, 0.1259], ["C", 0.6667, 0.6667, 0.1259], ["C", 0.8333, 0.0, 0.1259], ["C", 0.6667, 0.1667, 0.1259], ["C", 0.8333, 0.5, 0.1259], ["C", 0.0, 0.8333, 0.1259], ["C", 0.0, 0.3333, 0.1259], ["Si", 0.1667, 0.6667, 0.1679], ["Si", 0.3333, 0.0, 0.1679], ["Si", 0.1667, 0.1667, 0.1679], ["Si", 0.3333, 0.5, 0.1679], ["Si", 0.5, 0.8333, 0.1679], ["Si", 0.5, 0.3333, 0.1679], ["Si", 0.6667, 0.6667, 0.1679], ["Si", 0.8333, 0.0, 0.1679], ["Si", 0.6667, 0.1667, 0.1679], ["Si", 0.8333, 0.5, 0.1679], ["Si", 0.0, 0.8333, 0.1679], ["Si", 0.0, 0.3333, 0.1679], ["C", 1.0, 0.5, 0.1817], ["C", 0.1667, 0.8333, 0.1817], ["C", 0.0, 0.0, 0.1817], ["C", 0.1667, 0.3333, 0.1817], ["C", 0.3333, 0.6667, 0.1817], ["C", 0.3333, 0.1667, 0.1817], ["C", 0.5, 0.5, 0.1817], ["C", 0.6667, 0.8333, 0.1817], ["C", 0.5, 1.0, 0.1817], ["C", 0.6667, 0.3333, 0.1817], ["C", 0.8333, 0.6667, 0.1817], ["C", 0.8333, 0.1667, 0.1817], ["Si", 1.0, 0.5, 0.2238], ["Si", 0.1667, 0.8333, 0.2238], ["Si", 0.0, 0.0, 0.2238], ["Si", 0.1667, 0.3333, 0.2238], ["Si", 0.3333, 0.6667, 0.2238], ["Si", 0.3333, 0.1667, 0.2238], ["Si", 0.5, 0.5, 0.2238], ["Si", 0.6667, 0.8333, 0.2238], ["Si", 0.5, 1.0, 0.2238], ["Si", 0.6667, 0.3333, 0.2238], ["Si", 0.8333, 0.6667, 0.2238], ["Si", 0.8333, 0.1667, 0.2238], ["C", 0.1667, 0.6667, 0.2378], ["C", 0.3333, 0.0, 0.2378], ["C", 0.1667, 0.1667, 0.2378], ["C", 0.3333, 0.5, 0.2378], ["C", 0.5, 0.8333, 0.2378], ["C", 0.5, 0.3333, 0.2378], ["C", 0.6667, 0.6667, 0.2378], ["C", 0.8333, 0.0, 0.2378], ["C", 0.6667, 0.1667, 0.2378], ["C", 0.8333, 0.5, 0.2378], ["C", 0.0, 0.8333, 0.2378], ["C", 0.0, 0.3333, 0.2378], ["H", 0.1667, 0.6667, 0.2616], ["H", 0.3333, 0.0, 0.2616], ["H", 0.1667, 0.1667, 0.2616], ["H", 0.3333, 0.5, 0.2616], ["H", 0.5, 0.8333, 0.2616], ["H", 0.5, 0.3333, 0.2616], ["H", 0.6667, 0.6667, 0.2616], ["H", 0.8333, 0.0, 0.2616], ["H", 0.6667, 0.1667, 0.2616], ["H", 0.8333, 0.5, 0.2616], ["H", 0.0, 0.8333, 0.2616], ["H", 0.0, 0.3333, 0.2616], ["O", 0.8401, 0.6691, 0.6447], ["Ta", 0.1892, 0.926, 0.779], ["Ta", 0.5062, 0.2001, 0.9353], ["O", 0.6523, 0.3197, 0.9644], ["Ta", 0.8179, 0.4901, 0.8605], ["O", 0.6399, 0.827, 0.6457], ["O", 0.5669, 0.3479, 0.7532], ["O", 0.8076, 0.4728, 0.8063], ["O", 0.0425, 0.7005, 0.6974], ["O", 0.7201, 0.6988, 0.9108], ["O", 0.0424, 0.9547, 0.8604], ["O", 0.8175, 0.9957, 0.9145], ["O", 0.5371, 0.7198, 0.6992], ["O", 0.0075, 0.3087, 0.9115], ["O", 0.3517, 0.072, 0.7545], ["Ta", 0.5442, 0.5469, 0.9226], ["O", 0.8506, 0.5053, 0.9042], ["Ta", 0.4754, 0.811, 0.6683], ["O", 0.1574, 0.3206, 0.9632], ["O", 0.3397, 0.7956, 0.6996], ["O", 0.002, 0.9689, 0.6459], ["Ta", 0.8305, 0.1076, 0.7776], ["O", 0.8355, 0.3212, 0.6989], ["Ta", 0.6789, 0.5173, 0.7823], ["O", 0.427, 0.409, 0.7007], ["O", 0.3275, 0.8683, 0.8026], ["O", 0.6569, 0.8557, 0.9646], ["O", 0.4105, 0.5741, 0.9035], ["O", 0.8257, 0.5125, 0.7518], ["Ta", 0.3743, 0.2251, 0.7322], ["O", 0.5015, 0.0024, 0.9644], ["O", 0.2085, 0.6977, 0.9083], ["O", 0.1277, 0.4874, 0.6988], ["O", 0.5113, 0.1051, 0.8395], ["O", 0.0402, 0.2115, 0.7571], ["O", 0.9222, 0.8739, 0.701], ["Al", 0.1477, 0.1369, 0.8705], ["O", 0.805, 0.9898, 0.7456], ["O", 0.0443, 0.8325, 0.8089], ["O", 0.0763, 0.0898, 0.9067], ["O", 0.3592, 0.1764, 0.9641], ["Ta", 0.8976, 0.8816, 0.8938], ["Ta", 0.717, 0.3648, 0.721], ["O", 0.9937, 0.4791, 0.6455], ["Ta", 0.3178, 0.835, 0.9368], ["O", 0.2407, 0.4527, 0.8054], ["Ta", 0.9604, 0.6303, 0.9347], ["Ta", 0.1679, 0.6624, 0.7197], ["O", 0.5075, 0.5216, 0.9635], ["O", 0.9331, 0.4093, 0.8512], ["O", 0.5184, 0.3609, 0.9141], ["O", 0.5103, 0.4961, 0.6443], ["Ta", 0.1738, 0.409, 0.7667], ["O", 0.4951, 0.9755, 0.6466], ["Ta", 0.0126, 0.1854, 0.9362], ["Al", 0.3439, 0.6774, 0.8844], ["O", 0.3254, 0.367, 0.7517], ["Ta", 0.4674, 0.5692, 0.7263], ["O", 0.9059, 0.015, 0.806], ["Ta", 0.4874, 0.9318, 0.8249], ["Ta", 0.9882, 0.8048, 0.6684], ["O", 0.8455, 0.183, 0.6457], ["Ta", 0.9928, 0.0426, 0.7243], ["O", 0.1532, 0.8322, 0.6455], ["O", 0.7803, 0.8602, 0.8606], ["O", 0.1584, 0.816, 0.9629], ["O", 0.9834, 0.173, 0.6972], ["O", 0.0725, 0.226, 0.8523], ["O", 0.5176, 0.4034, 0.8069], ["O", 0.8379, 0.6483, 0.9626], ["O", 0.5129, 0.2198, 0.7031], ["O", 0.1722, 0.7773, 0.7533], ["O", 0.9946, 0.0121, 0.9636], ["Ta", 0.8904, 0.8516, 0.8254], ["O", 0.871, 0.6797, 0.8551], ["O", 0.3646, 0.197, 0.6465], ["O", 0.6166, 0.6165, 0.752], ["O", 0.2926, 0.1056, 0.8084], ["O", 0.6242, 0.3716, 0.8574], ["O", 0.0034, 0.7984, 0.9129], ["O", 0.7747, 0.2429, 0.7603], ["O", 0.2232, 0.5416, 0.8607], ["Ta", 0.9944, 0.3289, 0.6725], ["O", 0.3351, 0.702, 0.9646], ["O", 0.3185, 0.5955, 0.744], ["O", 0.061, 0.4996, 0.7558], ["O", 0.1969, 0.1278, 0.7123], ["O", 0.9706, 0.3231, 0.7987], ["O", 0.8321, 0.1532, 0.9627], ["O", 0.6454, 0.1508, 0.9192], ["O", 0.6504, 0.9949, 0.7995], ["O", 0.3387, 0.6674, 0.6447], ["O", 0.1459, 0.3337, 0.6463], ["Al", 0.8927, 0.4187, 0.7774], ["O", 0.66, 0.3383, 0.6441], ["O", 0.0631, 0.9693, 0.7578], ["Ta", 0.5224, 0.3551, 0.6676], ["Ta", 0.094, 0.3931, 0.8378], ["O", 0.0014, 0.5175, 0.9629], ["O", 0.3565, 0.0155, 0.9194], ["O", 0.4483, 0.8091, 0.8571], ["O", 0.492, 0.8506, 0.9158], ["Ta", 0.4394, 0.2373, 0.8327], ["Ta", 0.6622, 0.9931, 0.9352], ["O", 0.7001, 0.4856, 0.6944], ["O", 0.3307, 0.2358, 0.8647], ["O", 0.744, 0.6975, 0.8029]]}, "definitions": "The barrier for holes is the channel's valence edge less the insulator's, and that for electrons is the insulator's conduction edge less the channel's. By our own rule, the glass's valence edge passes over one filled level for every 20 anions, which in oxides usually puts it 0.2 to 0.7 eV under the highest, and with nitrogen can put it further. Its conduction edge passes over up to as many empty levels that are spread over fewer than ten atoms.", "notes_on_the_results": {"known_limit": "Against 12 measured cases on GaN and SiC, ten of this method's conduction edges were within about 0.8 eV, as often high as low. MgO's was about 3 eV too low, and that of an oxide of Al and Ti 1.5 eV too high. So a change in the barrier for electrons between insulators was no better than predicting none. "}, "run_times": ["r²SCAN and HSE06 on the channel's crystal (8 atoms): 8 s on 16 vCPUs (Intel Xeon).", "melt, quench and vibrations of the glass with PET-MAD, 6 runs (102 atoms): 797 to 1,451 s each on 4 vCPUs (AMD EPYC, Intel Xeon).", "r²SCAN relaxation of the glass in the DFT code, 6 runs (102 atoms): 92 to 294 s each on 16 vCPUs (AMD EPYC).", "levels of the glass in the DFT code, once with HSE06 and twice with dielectric-dependent PBE0, 6 runs (102 atoms): 207 to 438 s each on 16 vCPUs (AMD EPYC, Intel Xeon).", "melt and quench of the insulator on the channel with PET-MAD, 10 runs (275 atoms): 552 to 1,570 s each on 16 vCPUs (AMD EPYC, Intel Xeon).", "r²SCAN relaxation of the stack in the DFT code, 10 runs (371 atoms): 209 to 370 s each on 16 vCPUs (AMD EPYC, Intel Xeon)."]}